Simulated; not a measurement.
{"material": "amorphous SiO₂/largely crystalline HfO₂ with an oxide layer of 75% Tc and 25% Ba", "family": "dipole layers between amorphous silica and largely crystalline hafnia", "design": {"dopant": "Tc", "codopant": "Ba", "share": 25}, "added_cations_1e14_per_cm2": {"Ba": 1.81, "Tc": 5.44}, "method": "Learned potentials made this structure. NEP89 quenched the two films, and PET-MAD relaxed them, and then, with every mass set to 25 u, melted the middle of the stack at 5000 K, held it at 3200 K for 4.5 ps, cooled it to 1400 K in 9 ps and then to 100 K, and relaxed it. r²SCAN at 500 eV (PAW, Γ point, dipole correction) then relaxed it for up to 12 steps, towards 0.12 eV/Å. Atoms tagged 0 stayed where the potentials put them, and those tagged 2 moved as one body. The undoped stacks' and crystalline oxides' values were calculated beforehand in the DFT code, with the same PAW files. A threshold shift is the vacuum step of a blank, which is the same stack with a layer of HfO₂, less this stack's. In trials with Tc alone, no chain of bonds joined the silica to the hafnia in 8 of 11 cells. The shift of such a cell is that of two separate faces with the oxide between them, and not of a bonded gate stack.", "check_against_measurements": "This method missed its check: for six elements, differences between mean shifts were 0.32 V off, where 0.25 was allowed and predicting no change gives 0.44. That supports a large change's direction, and not its size. The other quantities are unchecked. No measured shift was compared for Ba. No measured shift was compared for Tc.", "limits": "There is no silicon channel, gate metal or fixed charge, and the layer was put at the interface by hand. The potentials have no explicit long-range electrostatics. PET-MAD's energies favour large dipoles more than r²SCAN's do, so it probably exaggerates differences between layers. The slab's free faces can set its gap. The melt's height is fixed by an assumed volume for each oxide, which the added thickness mostly repeats.", "note": "This is one small glass. Its step scatters from glass to glass by 0.6 to 1.2 V, depending on the layer, so only the mean of many is a prediction. A state's shares are as the DFT code divides it among the atoms, and another division would give other shares.", "zero_of_the_shifts": "The blank only adds HfO₂ to HfO₂, which should shift nothing, yet its vacuum step lies 0.26 ± 0.05 V from that of the stack with no layer, for an unknown cause. So the zero of these shifts is unsure by about that much, and those from the blank were mostly more negative than the measured ones.", "left_out_of_the_mean_because": "the gap was under 0.2 eV", "r2SCAN": {"vacuum_step_hafnia_less_silica_eV": -0.266, "slab_gap_eV": 0.055, "highest_filled_state_shares": {"O": 0.94, "Si": 0.0, "Hf": 0.05, "Tc": 0.01, "Ba": 0.0}, "lowest_empty_state_shares": {"O": 0.52, "Si": 0.0, "Hf": 0.0, "Tc": 0.47, "Ba": 0.0}, "threshold_shift_V": -1.394, "largest_force_left_eV_per_angstrom": 0.396, "dopants": {"Ba": {"effective_coordination_number": 6.59, "oxygen_bond_angstrom": 2.783, "share_of_its_oxygens_on_Si": 0.0, "share_of_its_oxygens_on_Hf": 0.43}, "Tc": {"effective_coordination_number": 4.14, "oxygen_bond_angstrom": 1.738, "share_of_its_oxygens_on_Si": 0.0, "share_of_its_oxygens_on_Hf": 0.32}}, "Si_O_Si_bridges": 48, "oxygens_on_one_Si": 0, "O_O_bonds": 0}, "structure_from_the_learned_potentials": {"cell_angstrom": [10.5, 10.5, 32.0], "elements": "O O O O O O Si O O O O Si O Si O O O O O O Si Si O O O Si O O Si Si O O Si O O O Si Si O O O Si O Si O Si O O O O O Si Si Si O O Si Si O Si O Si O Si O O O Si O O O Si O Hf Hf O O Hf O Hf Hf O O Hf O O Hf O O O O O Hf Hf Hf O O O O O O Hf O Hf O O O Hf O Hf O Hf Hf Hf O O Hf O O O O O O Hf O O O O O O O O Hf O O O Hf Hf O O Hf Hf O O O O O O O Tc O O Tc Tc O Tc O O O O Ba O O O O O O Ba Tc O Tc O O O O", "tags": "0111001010010010101010111001010000101100101101000110011100100100110111011222112211222222211111112221222212221112211111212111122211211221212221111111111111111111111111111111111", "positions_angstrom": [[5.513, 0.102, 5.671], [9.744, 0.668, 10.026], [0.072, 6.403, 12.295], [6.26, 7.068, 10.408], [1.048, 9.253, 6.434], [4.401, 6.578, 8.559], [4.321, 3.542, 9.768], [0.268, 1.223, 5.629], [5.782, 1.013, 12.689], [9.171, 1.807, 7.616], [7.974, 6.078, 5.501], [4.516, 2.026, 12.333], [6.774, 4.021, 6.48], [9.333, 6.546, 8.243], [8.205, 0.236, 12.145], [2.059, 8.61, 8.748], [9.74, 8.795, 11.284], [5.366, 3.629, 8.561], [9.395, 6.632, 9.864], [2.837, 3.448, 9.121], [5.13, 7.685, 9.463], [8.251, 4.642, 6.28], [4.428, 4.829, 10.752], [8.052, 6.909, 12.189], [9.915, 9.111, 19.281], [6.03, 10.327, 8.685], [4.247, 4.987, 6.517], [6.399, 0.087, 10.235], [10.263, 1.562, 8.768], [2.536, 8.749, 10.271], [8.074, 7.434, 7.688], [4.642, 2.486, 6.262], [9.298, 1.867, 5.996], [9.106, 3.44, 5.558], [0.388, 0.465, 12.414], [2.879, 0.58, 6.17], [6.646, 10.386, 11.828], [1.575, 6.1, 11.74], [4.71, 0.629, 8.144], [7.489, 8.835, 5.575], [0.383, 3.432, 21.862], [4.408, 0.924, 6.554], [1.932, 7.547, 11.129], [1.854, 0.922, 11.837], [7.22, 0.104, 7.631], [4.335, 5.059, 12.36], [5.75, 8.758, 8.448], [9.016, 5.047, 7.669], [2.831, 7.26, 6.614], [1.656, 2.382, 11.189], [2.21, 10.231, 10.8], [1.318, 0.357, 6.55], [1.547, 7.996, 7.34], [1.493, 3.489, 10.032], [2.819, 5.602, 12.691], [1.364, 4.977, 10.599], [7.268, 7.373, 6.255], [4.265, 6.544, 6.937], [6.291, 8.872, 12.354], [5.257, 3.793, 6.949], [1.049, 0.831, 8.087], [6.488, 7.257, 12.004], [5.643, 7.14, 6.295], [7.098, 10.354, 6.019], [4.587, 2.251, 10.725], [4.131, 8.54, 10.399], [0.276, 7.023, 7.623], [9.66, 10.402, 11.473], [5.443, 6.213, 12.733], [0.183, 3.061, 9.218], [8.124, 0.929, 5.358], [9.444, 7.189, 11.405], [3.575, 6.74, 18.532], [0.482, 1.917, 26.212], [0.483, 7.172, 26.21], [5.735, 3.07, 26.633], [8.546, 3.546, 18.727], [7.395, 5.908, 22.446], [9.236, 8.322, 26.635], [9.234, 9.757, 25.106], [0.16, 1.543, 22.491], [2.703, 9.838, 22.913], [2.228, 8.32, 26.636], [7.482, 7.173, 26.215], [7.482, 0.668, 24.625], [3.982, 0.668, 24.623], [2.233, 4.506, 25.113], [5.733, 8.321, 26.643], [9.233, 5.879, 26.584], [5.704, 7.178, 22.675], [5.527, 3.598, 18.904], [5.597, 9.99, 22.825], [0.64, 5.602, 22.368], [6.004, 8.653, 21.354], [7.494, 1.003, 22.517], [1.298, 5.279, 20.5], [7.486, 3.394, 24.819], [3.983, 5.919, 24.628], [0.486, 5.91, 24.631], [9.402, 7.082, 16.738], [0.484, 3.385, 24.821], [3.982, 7.17, 26.215], [5.73, 0.63, 26.58], [2.232, 9.755, 25.105], [6.68, 3.358, 16.33], [0.483, 8.634, 24.812], [2.235, 5.877, 26.585], [5.734, 4.51, 25.109], [2.31, 9.226, 19.555], [3.968, 1.017, 22.577], [7.825, 7.586, 21.282], [5.732, 9.758, 25.111], [9.236, 4.508, 25.112], [5.655, 3.505, 21.171], [3.914, 7.944, 20.964], [9.212, 5.224, 22.933], [2.262, 3.406, 21.013], [5.766, 2.087, 22.753], [2.231, 3.067, 26.641], [7.128, 4.897, 20.812], [3.983, 3.393, 24.824], [7.304, 2.188, 20.699], [2.395, 4.608, 22.995], [3.963, 6.05, 22.496], [1.548, 2.009, 19.773], [9.232, 0.627, 26.579], [3.984, 8.641, 24.826], [0.482, 0.661, 24.627], [7.045, 1.242, 18.258], [8.923, 2.219, 23.058], [7.482, 5.92, 24.631], [1.58, 0.151, 17.399], [9.259, 9.145, 21.13], [9.233, 3.069, 26.638], [5.731, 5.879, 26.583], [5.695, 4.682, 22.97], [7.483, 1.924, 26.208], [1.94, 8.602, 21.594], [7.482, 8.642, 24.824], [2.231, 0.625, 26.577], [3.982, 1.92, 26.209], [0.648, 0.312, 19.279], [2.216, 1.955, 22.653], [4.217, 0.954, 15.987], [4.067, 2.142, 20.891], [5.49, 8.828, 19.275], [3.179, 1.185, 12.765], [2.236, 7.047, 22.79], [9.634, 1.199, 18.147], [8.252, 7.825, 15.68], [9.118, 10.072, 22.985], [0.068, 7.574, 21.592], [3.821, 8.323, 18.937], [8.327, 1.92, 19.154], [2.548, 9.401, 14.884], [5.885, 4.434, 17.421], [0.688, 10.228, 21.35], [9.376, 1.81, 15.116], [7.329, 6.645, 14.892], [0.465, 3.512, 16.627], [9.52, 6.088, 19.138], [7.191, 8.908, 16.524], [7.39, 10.069, 20.967], [4.448, 4.916, 16.691], [9.486, 1.103, 20.536], [4.012, 4.763, 20.95], [0.608, 3.582, 13.881], [6.981, 0.851, 15.566], [2.845, 10.43, 16.178], [9.04, 8.784, 14.513], [0.418, 2.577, 15.222], [3.68, 9.202, 17.328], [4.597, 3.539, 13.001], [6.855, 5.805, 17.756], [1.73, 1.394, 15.197]]}, "structure_after_r2SCAN": {"cell_angstrom": [10.5, 10.5, 32.0], "elements": "O O O O O O Si O O O O Si O Si O O O O O O Si Si O O O Si O O Si Si O O Si O O O Si Si O O O Si O Si O Si O O O O O Si Si Si O O Si Si O Si O Si O Si O O O Si O O O Si O Hf Hf O O Hf O Hf Hf O O Hf O O Hf O O O O O Hf Hf Hf O O O O O O Hf O Hf O O O Hf O Hf O Hf Hf Hf O O Hf O O O O O O Hf O O O O O O O O Hf O O O Hf Hf O O Hf Hf O O O O O O O Tc O O Tc Tc O Tc O O O O Ba O O O O O O Ba Tc O Tc O O O O", "tags": "0111001010010010101010111001010000101100101101000110011100100100110111011222112211222222211111112221222212221112211111212111122211211221212221111111111111111111111111111111111", "positions_angstrom": [[5.513, 0.102, 5.671], [9.741, 0.671, 10.021], [0.067, 6.429, 12.279], [6.257, 7.075, 10.416], [1.048, 9.253, 6.434], [4.401, 6.578, 8.559], [4.318, 3.535, 9.766], [0.268, 1.223, 5.629], [5.754, 1.009, 12.683], [9.171, 1.807, 7.616], [7.974, 6.078, 5.501], [4.502, 2.03, 12.331], [6.774, 4.021, 6.48], [9.333, 6.546, 8.243], [8.196, 0.236, 12.131], [2.059, 8.61, 8.748], [9.737, 8.806, 11.276], [5.366, 3.629, 8.561], [9.391, 6.63, 9.86], [2.837, 3.448, 9.121], [5.132, 7.687, 9.465], [8.251, 4.642, 6.28], [4.412, 4.825, 10.74], [8.05, 6.926, 12.181], [8.907, 8.971, 19.24], [6.03, 10.327, 8.685], [4.247, 4.987, 6.517], [6.394, 0.093, 10.234], [10.263, 1.562, 8.768], [2.541, 8.766, 10.266], [8.074, 7.434, 7.688], [4.642, 2.486, 6.262], [9.298, 1.867, 5.996], [9.106, 3.44, 5.558], [0.379, 0.478, 12.404], [2.879, 0.58, 6.17], [6.634, 10.392, 11.83], [1.564, 6.119, 11.718], [4.71, 0.629, 8.144], [7.489, 8.835, 5.575], [-0.532, 3.158, 21.862], [4.408, 0.924, 6.554], [1.931, 7.57, 11.129], [1.844, 0.94, 11.825], [7.22, 0.104, 7.631], [4.312, 5.057, 12.344], [5.75, 8.758, 8.448], [9.016, 5.047, 7.669], [2.831, 7.26, 6.614], [1.643, 2.416, 11.209], [2.212, 10.255, 10.785], [1.318, 0.357, 6.55], [1.547, 7.996, 7.34], [1.491, 3.503, 10.025], [2.793, 5.599, 12.669], [1.349, 4.999, 10.571], [7.268, 7.373, 6.255], [4.265, 6.544, 6.937], [6.271, 8.88, 12.347], [5.257, 3.793, 6.949], [1.049, 0.831, 8.087], [6.477, 7.266, 12.019], [5.643, 7.14, 6.295], [7.098, 10.354, 6.019], [4.564, 2.242, 10.723], [4.131, 8.548, 10.396], [0.276, 7.023, 7.623], [9.646, 10.412, 11.467], [5.41, 6.214, 12.702], [0.186, 3.06, 9.214], [8.124, 0.929, 5.358], [9.434, 7.203, 11.391], [2.57, 6.808, 18.611], [-0.455, 1.711, 26.216], [-0.454, 6.966, 26.215], [4.798, 2.864, 26.638], [7.605, 3.376, 18.732], [6.439, 5.719, 22.401], [8.299, 8.115, 26.639], [8.296, 9.551, 25.111], [-0.75, 1.297, 22.595], [1.646, 9.631, 22.97], [1.29, 8.113, 26.641], [6.545, 6.967, 26.22], [6.545, 0.462, 24.63], [3.045, 0.461, 24.628], [1.296, 4.3, 25.118], [4.796, 8.115, 26.647], [8.296, 5.673, 26.588], [4.606, 6.928, 22.324], [4.624, 3.468, 18.853], [4.731, 9.759, 22.867], [-0.287, 5.405, 22.29], [5.092, 8.544, 21.272], [6.542, 0.808, 22.558], [0.275, 4.962, 20.433], [6.549, 3.188, 24.823], [3.046, 5.713, 24.633], [-0.451, 5.704, 24.635], [8.868, 7.019, 16.737], [-0.453, 3.178, 24.826], [3.045, 6.964, 26.219], [4.793, 0.424, 26.585], [1.294, 9.549, 25.11], [5.84, 3.206, 16.301], [-0.454, 8.428, 24.816], [1.298, 5.671, 26.589], [4.797, 4.304, 25.114], [1.207, 9.053, 19.303], [3.048, 0.734, 22.533], [6.907, 7.41, 21.278], [4.795, 9.552, 25.115], [8.299, 4.302, 25.117], [4.709, 3.261, 21.144], [3.031, 8.826, 20.795], [8.284, 5.097, 22.848], [1.29, 3.112, 20.932], [4.796, 1.869, 22.745], [1.294, 2.86, 26.646], [6.173, 4.675, 20.802], [3.046, 3.187, 24.829], [6.381, 2.007, 20.697], [1.394, 4.411, 23.021], [3.029, 5.648, 22.561], [0.634, 1.818, 19.585], [8.294, 0.421, 26.583], [3.046, 8.435, 24.83], [-0.455, 0.454, 24.631], [6.089, 1.072, 18.266], [7.982, 2.02, 23.016], [6.544, 5.714, 24.635], [0.708, 0.106, 17.222], [8.332, 8.935, 21.118], [8.296, 2.863, 26.643], [4.794, 5.673, 26.588], [4.792, 4.449, 22.97], [6.546, 1.718, 26.212], [1.013, 8.548, 21.481], [6.545, 8.435, 24.828], [1.294, 0.419, 26.582], [3.045, 1.714, 26.214], [-0.374, 0.169, 19.151], [1.322, 1.731, 22.598], [3.556, 0.993, 16.303], [3.167, 1.827, 20.827], [4.662, 8.411, 19.121], [3.152, 1.204, 12.782], [1.475, 6.844, 22.37], [8.64, 1.044, 17.956], [7.767, 7.944, 15.797], [8.233, 9.905, 22.955], [-0.816, 7.407, 21.519], [2.913, 8.428, 18.816], [7.377, 1.75, 19.17], [1.984, 9.704, 14.792], [5.062, 4.298, 17.389], [-0.274, 10.121, 21.264], [8.932, 2.17, 14.892], [6.988, 6.941, 14.686], [-0.251, 3.886, 16.616], [8.596, 5.889, 19.122], [6.576, 8.758, 16.729], [6.493, 9.936, 20.949], [3.658, 4.86, 16.645], [8.573, 1.001, 20.403], [3.041, 4.446, 20.95], [0.225, 4.007, 13.918], [6.81, 0.784, 15.789], [2.051, 10.74, 16.104], [8.545, 9.227, 14.951], [-0.101, 2.986, 15.207], [2.852, 9.236, 17.251], [4.569, 3.543, 12.99], [6.097, 5.62, 17.734], [1.264, 1.803, 15.288]]}, "run_times": ["melt and quench of 2 cells with the learned potential PET-MAD, 64 runs (175 atoms): 2,248 to 10,662 s each on 4 vCPUs (AMD EPYC, Intel Xeon).", "r²SCAN relaxation, 127 runs (175 atoms): 218 to 2,602 s each on 16 vCPUs (AMD EPYC, Intel Xeon).", "HSE06 single point, 2 runs (175 atoms): 895 to 1,028 s each on 16 vCPUs (AMD EPYC)."]}